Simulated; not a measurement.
{"formula": "Rb2Cu3CoF12", "space_group": "C2/m", "property": "band gap", "method": {"name": "HSE06, without phonons or spin–orbit coupling", "program": "dft", "known_error": "In our tests on 44 magnetic insulators of 3d metals, HSE06 missed the measured gap, mostly an edge of absorption, by 0.7 eV on average, and was usually too wide."}, "notes": ["HSE06 can hold up moments and open a false gap in a compound that is really a metal, as many with one d electron or a mixed valence are.", "Coordinates of k are in the reciprocal axes of the conventional cell.", "The remaining notes are on the crystal's structure and ground state.", "r²SCAN+U can choose the wrong magnetic order, or give one to a crystal that really has none.", "With a U, an order of the d orbitals can distort a crystal far more than it really does."], "caution": "The crystal's structure or ground state is in some doubt; see the notes after the results.", "structure": {"cell": {"a": 12.108, "b": 7.289, "c": 7.273, "beta": 124.89}, "sites": [["Rb", "4i", 0.3858, 0, 0.6454], ["Cu", "2a", 0, 0, 0], ["Cu", "4e", 0.25, 0.25, 0], ["Co", "2c", 0, 0, 0.5], ["F", "4i", 0.0895, 0, 0.365], ["F", "4i", 0.3221, 0, 0.0492], ["F", "8j", 0.117, 0.2017, 0.6917], ["F", "8j", 0.1282, 0.1875, 0.0795]], "relaxed_in": "r²SCAN+U (U = 2.3 eV on Co)", "starting_structure": "a calculated one from the Alexandria database"}, "values": {"band_gap_eV": 0.13, "gap_type": "direct", "valence_top_at": "zone-boundary point k = (0.5, 0.5, 0)", "conduction_bottom_at": "zone-boundary point k = (0.5, 0.5, 0)", "least_direct_gap_eV": 0.13, "sizes_of_the_largest_moments_within_atomic_spheres_μB": {"Co": 3.14, "Cu": 1.14, "F": 0.15}}, "ground_state": {"method": "r²SCAN+U", "program": "dft", "energy_above_hull_meV_per_atom": 0, "band_gap_eV": 0.0, "magnetic_order": "ferrimagnetic"}, "notes_on_the_results": {"notes": ["Both edges belong to the majority spin.", "The valence bands are as high at the zone-boundary point k = (0.5, 0.5, −0.5), to within 0.01 eV.", "The remaining notes are on the crystal's structure and ground state.", "The crystal's relaxation began in space group R-3m with 18 atoms in the primitive cell, and didn't keep that symmetry.", "The crystal comes out as a metal with its U, which suits insulators: a U favours moments, and an order of charges or orbitals that would open a gap can be missed."]}, "run_times": {"this_property": ["HSE06 single point with band energies, 3 runs (18 atoms, 4×4×4 k-mesh, spin-polarised): from 3.6 min (bands at 3 k-points) to 5.9 min (bands at 7 k-points) on 16 vCPUs (Intel Xeon), summing to 15 min.", "PBEsol+U single point, 2 runs (18 atoms, 12 k-points, spin-polarised): 11 s each on 4 vCPUs (Intel Xeon).", "PBEsol+U search for the lowest filling of the orbitals (18 atoms, 12 k-points, spin-polarised, light settings): 49 s on 4 vCPUs (Intel Xeon).", "Together these used 4.0 vCPU-hours."]}}